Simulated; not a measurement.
{"formula": "Ba5Ru2O10", "space_group": "P6_3/mmc", "property": "refractive index and optical absorption", "method": {"name": "r²SCAN by independent particles, moved to HSE06's gap, without excitons, local fields, phonons or spin–orbit coupling", "program": "dft", "known_error": "We have no test on magnets, and in our tests on 54 other crystals with direct gaps over 1.2 eV, it missed the refractive index measured below the gap by 3% on average."}, "notes": ["In a magnet one shift for all transitions is crude, and those within an ion's own shell, which colour many such crystals, are missing. Its magnetic order, with its orbitals, has less symmetry than the given structure, and so adds to any difference between polarisations. Domains, or warmth, would average that part out.", "The onsets share the error of HSE06's gap. In our one test on a magnet of a 4d or 5d metal HSE06's gap was about 2 eV wider than the measured one, and in 44 magnetic insulators of 3d metals it missed by 0.7 eV on average.", "The remaining notes are on the crystal's structure and ground state.", "A real form can lie above another if it is made at high pressure or temperature. DFT can also misrank two forms, as r²SCAN puts rutile above anatase, and hcp Co above bcc.", "r²SCAN can choose the wrong magnetic order, or give one to a crystal that really has none."], "caution": "Some of these results are doubtful; see the notes after them.", "structure": {"cell": {"a": 5.968, "c": 17.892}, "sites": [["Ba", "2c", "1/3", "2/3", 0.25], ["Ba", "4e", 0, 0, 0.1355], ["Ba", "4f", "1/3", "2/3", 0.0156], ["Ru", "4f", "1/3", "2/3", 0.6733], ["O", "2a", 0, 0, 0], ["O", "6h", 0.813, 0.626, 0.25], ["O", "12k", 0.4878, 0.9756, 0.6165]], "relaxed_in": "r²SCAN", "starting_structure": "a measured one from the Crystallography Open Database"}, "values": {"refractive_index_at_long_wavelengths": 2.24, "electronic_permittivity": 5.0, "refractive_index_at_589_nm": 2.41, "refractive_index_at_589_nm_by_polarisation": {"across c": 2.34, "along c": 2.55}, "birefringence_at_long_wavelengths": 0.138, "birefringence_at_589_nm": 0.224, "abbe_number": null, "onset_of_direct_absorption_at_1_per_μm_eV": 2.49, "onset_above_band_gap_eV": 0.15, "onset_of_direct_absorption_at_10_per_μm_eV": 2.73, "direct_absorption_at_589_nm_per_μm": 0, "efficiency_of_an_ideal_solar_cell_0.5_μm_thick_by_direct_absorption_percent": 12.4}, "ground_state": {"method": "r²SCAN", "program": "dft", "energy_above_hull_meV_per_atom": 9, "magnetic_order": "antiferromagnetic"}, "notes_on_the_results": {"notes": ["Every transition is moved up by 1.06 eV, which makes the least direct gap 2.34 eV, as in HSE06. That is also its band gap.", "The transition across r²SCAN's least direct gap is forbidden or nearly so: its Kane energy 2|p|²/m is under 0.01 eV. The first transition at that point whose mean Kane energy is 1 eV or more lies 1.78 eV higher.", "Some polarisation reaches 1 per μm at 2.44 eV, and at 2.57 eV all of them do, a spread of 0.13 eV. By axis, it is first reached at 2.55 eV across c and 2.44 eV along c.", "Up to 9 eV, the mean ε₂, smoothed, has 6 peaks, of which the lowest in energy and the most prominent are 3.4 at 2.9 eV, 3.9 at 4.3 eV, 3.8 at 5.5 eV and 6.7 at 8.4 eV.", "The mean index rises by 0.3062 from 656 to 486 nm, for an Abbe number of 4.6, which doesn't count, since the crystal absorbs at or near those wavelengths.", "Sunlight (AM1.5G) offers 8.3 mA/cm² above the band gap of 2.34 eV, of which a film 500 nm thick on a mirror, with no reflection at its front, absorbs 6.6. With only the radiative loss of a perfect absorber with that gap, a film's efficiency would be 12.4%.", "The order of its spins splits polarisations that the given structure makes alike, so the spread of the onsets is unsure, and the birefringence may owe something to that order.", "The remaining notes are on the crystal's structure and ground state.", "The crystal lies 9 meV per atom above another structure of this formula, one built by analogy with a form of Ba₅Nb₂O₁₀, in space group C222_1.", "Without a U, the gap in r²SCAN of a compound with moments on an open d shell can be several times too narrow.", "The ground state leaves out spin–orbit coupling, which is strong on Ru, and can change or remove the moments, and with them the order and any gap."]}, "run_times": {"this_property": ["HSE06 single point with band energies (68 atoms, 6 k-points, bands at 3 k-points, spin-polarised): 23 min on 32 vCPUs (AMD EPYC).", "r²SCAN single point with independent-particle optics (68 atoms, 40 k-points, 364 empty bands, spin-polarised): 83 min on 32 vCPUs (AMD EPYC).", "r²SCAN single point with independent-particle optics (68 atoms, 40 k-points, 1 k-point for the optics, 229 empty bands, spin-polarised): 5.5 min on 16 vCPUs (AMD EPYC).", "Together these used 58 vCPU-hours."]}}